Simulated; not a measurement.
{"formula": "Ni2Pd3Pt", "space_group": "C2/m", "property": "magnetic ground state among collinear orders", "method": {"name": "r²SCAN", "program": "dft", "known_error": "On metals of V to Ni other than oxides and halides in our tests, it told rightly whether a magnet has a net moment or is an antiferromagnet in 82 of 96, made strong magnets' net moments 14% too large on average, and gave moments to 13 of 22 that have no magnetic order. Its competing phases and elements may have used any of our builds. Put on one zero, their energies agreed within 0.13 meV per atom in nine of ten, but about one magnetic run in fifty ended in another state."}, "notes": ["The moments are spins alone, and a site's is that within a sphere whose radius is about 0.4 of its atom's shortest bond.", "A label such as Ni1 counts that element's sites, in the structure's order.", "The values with spin–orbit coupling rest on a further run, with no atom moved and the spins started along c. All the others leave it out.", "Moments that are too large can reverse the polarisation's sign, as they do in iron.", "In our tests r²SCAN made most magnetic metals' net moments too large, a few by over half. A weak moment can be several times too large, and even a large one may not be real."], "caution": "Some of these results are doubtful; see the notes after them.", "values": {"magnetic_order": "ferromagnetic", "kind_of_order_is_decided_in_this_method": true, "net_moment_μB_per_formula_unit": 3.13, "magnetisation_T": 0.44, "site_moments_μB": {"Ni1": 1.01, "Ni2": 1.12, "Pd1": 0.26, "Pd2": 0.26, "Pd3": 0.27, "Pt": 0.4}, "spin_polarisation_at_fermi_level_percent": -54, "with_spin_orbit": {"sizes_of_spin_moments_μB": {"Ni": 1.05, "Pd": 0.26, "Pt": 0.39}, "net_spin_moment_μB_per_formula_unit": 3.08}, "without_it_on_the_same_k_points": {"sizes_of_spin_moments_μB": {"Ni": {"from": 1.02, "to": 1.12}, "Pd": 0.26, "Pt": 0.39}, "net_spin_moment_μB_per_formula_unit": 3.14}, "list_of_orders": [{"order": "parallel spins", "energy_meV_per_magnetic_atom": 0}, {"order": "spins opposed in none of the Ni2–Pt pairs at 2.54 Å, none of the Ni1–Ni1 pairs at 2.54 Å, none of the Ni1–Ni2 pairs at 2.62 Å and all at 6.06 Å", "energy_meV_per_magnetic_atom": 15.2}, {"order": "spins opposed in all of the Ni2–Pt pairs at 2.54 Å, none of the Ni1–Ni1 pairs at 2.54 Å, none of the Ni1–Ni2 pairs at 2.62 Å and all at 6.06 Å (0.2 μB on Pt)", "energy_meV_per_magnetic_atom": 43}]}, "structure": {"cell": {"a": 11.472, "b": 3.824, "c": 8.417, "beta": 116.41}, "sites": [["Ni", "4i", 0.0417, 0, 0.3831], ["Ni", "4i", 0.2854, 0, 0.6208], ["Pd", "4i", 0.126, 0, 0.138], ["Pd", "4i", 0.2069, 0, 0.8678], ["Pd", "4i", 0.4639, 0, 0.1391], ["Pt", "4i", 0.3735, 0, 0.3928]], "relaxed_in": "r²SCAN", "starting_structure": "a calculated one from the Alexandria database"}, "ground_state": {"method": "r²SCAN", "program": "dft", "energy_above_hull_meV_per_atom": 19}, "notes_on_the_results": {"notes": ["By their coarse meshes of k-points, the list's energies can be several meV off.", "The polarisation is averaged over about 0.1 eV, and is negative since it favours the minority spin.", "This is the lowest state found from 35 collinear starts. The list's distances and energies, per Ni, are from rougher runs with fewer k-points, on the structure relaxed from parallel spins. With the two compared states relaxed and with the full k-points, the best other state lies 13.8 meV per Ni higher. The list leaves out further states, from +57 up."]}}